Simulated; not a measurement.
{"subject": "β-Ga₂O₃ with F on 5.56% of the O sites (3.2×10²¹ cm⁻³)", "series": ["Dopants on 5.56% of the O sites of β-Ga₂O₃ (3.2×10²¹ cm⁻³)", "F on O in β-Ga₂O₃"], "host": {"name": "β-Ga₂O₃", "space_group": "C2/m", "conventional_vectors_ang": {"a": [12.256, 0.0, 0.005], "b": [0.0, 3.04, 0.0], "c": [-1.389, 0.0, 5.641]}, "about": "Its lattice was relaxed beforehand in our DFT code, with r²SCAN.", "conduction_edge_at": "Γ", "valence_edge_at": "a point 0.70 Å⁻¹ from Γ"}, "cell": {"about": "One neutral dopant in a periodic cell with the undoped lattice, so the dopants form an ordered array, all of them substitutional, with no pairs, clusters or compensating defects. It doesn't show whether so much can be dissolved, or how much of it would be active in a real sample. In particular, one neutral dopant can't form a negative DX centre by taking another's electron.", "formula": "Ga12O17F", "nearest_dopants_apart_ang": 5.8, "vectors_ang": [[-1.389, 0.0, 5.641], [6.128, 4.56, 0.002], [-6.128, 4.56, -0.002]]}, "structure": {"method": "r²SCAN in VASP 6.6.1 (our patched build), on a k-mesh of 4×4×4, shifted off Γ, with our own optimiser. PBEsol first relaxed 13 starts with no symmetry in a cell of 60 atoms: the dopant on each of the 3 distinct sites, and on the best one or two, with its neighbours moved out or in, with a bond broken in either of two ways, and shaken. r²SCAN then relaxed the lowest few there, each with the symmetry that it nearly had, and the best once more with no symmetry and a bond stretched. The lowest, and up to three others that might be lower at this concentration, were then relaxed in this cell. A form with less symmetry is taken only if it's lower by about 0.03 eV. In r²SCAN, a dopant whose valence differs from the replaced atom's began with a moment, and unless one is given lost it, or was lower without it. A hybrid's own relaxation, which wasn't run, might trap a carrier that this leaves free.", "site": "O 4i, beside 3 Ga (1 of them tetrahedral)", "point_group": "m", "keeps_the_site's_symmetry": true, "dopant's_move_ang": 0.12, "bonds_ang": ["Ga 1.935", "Ga 2.148", "Ga 2.148"], "the_replaced_atom's_bonds_ang": ["Ga 1.836", "Ga 1.945", "Ga 1.945"], "atoms_near_the_dopant_ang": ["F 0.000 0.000 0.000", "Ga -0.561 0.000 -1.852", "Ga -0.424 1.615 1.351", "Ga -0.424 -1.615 1.351", "O -0.568 0.000 2.550", "O 1.471 1.510 1.945", "O 1.471 -1.510 1.945", "O -2.288 -1.510 0.911", "O -2.288 1.510 0.911"], "other_forms": [{"energy_over_it_eV": 0.21, "site": "O 4i, beside 4 Ga", "point_group": "m", "keeps_the_site's_symmetry": true, "dopant's_move_ang": 0.17, "bonds_ang": ["Ga 1.938", "Ga 2.192", "Ga 2.285", "Ga 2.285"]}], "notes": ["Another site or form lies close, and the other methods might prefer it."]}, "lattice_strain": {"method": "r²SCAN in VASP 6.6.1 (our patched build): the doped cell's stress, less the undoped cell's and corrected for the plane waves' cutoff and the forces left on its atoms, over the host's stiffness. This is the strain that would free the cell, to first order, averaged over the dopant's orientations. It includes the free carriers' own effect. The bands below are at the undoped lattice, and the gap's further change is the undoped host's under this strain, in r²SCAN.", "known_error": "Against measured lattices, for 17 dopants in Si, Ge, diamond, GaAs, GaSb and two oxides, the median error in the strain over the dopants' density was 0.25 Å³, or 9%, with every sign right, which passed our check. In those oxides, Nb's in SrTiO₃ was 1% too large, and Sn's in In₂O₃ 37% too small. It has no layered host.", "mean_linear_strain_percent": 0.76, "by_axis_percent": {"along a": 0.579, "along b": 0.807, "normal to a and b": 0.895}, "linear_strain_over_the_dopants'_density_ang3": 2.4, "gap's_further_change_eV": -0.182}, "bands": {"method": "Each method is a self-consistent run in VASP 6.6.1 (our patched build) on the structure above, with a Gaussian smearing of 0.08 eV and no spin–orbit coupling. Our own script unfolds its orbitals by projecting them on the host's Bloch states. A doped cell's band edge is where most of the weight of the host's edge state has gone, so the dopant's own states may lie in the gap beyond it. Where the dopant splits degenerate states, an edge or valley is the mean of those that fold onto one k-point of the cell. Changes are from the same cell with no dopant, and an edge's own shift is against the mean potential at the cores of the host's atoms beyond the dopant's neighbours. A share on an atom is that of the weight within all the atoms' spheres. Carriers count as free where over half of their orbital (or 35%, if that gives a whole number of them) lies on the host's few states nearest the edge, or nearly all on its nearest dozen, and the edge itself holds some. Two filled orbitals that share one such state evenly count as one. The plane waves reach 430 eV, with the PAW files F, Ga_d_GW and O_GW. The undoped host's Fermi surface for that many carriers comes from fine k-meshes of its primitive cell, in the same method, at 0 K, and gives the rigid bands' values. The unfolded band's shift and slope at one pair of k-points then give the values with the dopant, and those with the same carriers in a uniform background in its place. Those points lie away from the array's Bragg planes, on HSE06's surface for the nearest of 0.5, 1, 2 or 3 carriers in the cell. An ordered array also slows an orbital just by mixing in the host's states that it folds nearby, as a random alloy wouldn't. So the slope is divided by that which the same mixture of up to 14 of the nearest would have in the rigid bands. The Fermi level and the edges keep the array's repulsion between those states, except among nearly level ones, whose mean is taken. The optical mass is ne²/ε₀ωp², with ωp unscreened, so a measured plasma edge lies lower by about √ε∞. It has no enhancement by phonons. None of these functionals has the carriers' dynamical screening, which narrows a real doped crystal's gap, and only the hybrid has part of their exchange. The absorption edge is the lowest vertical transition that the carriers don't block, whether or not it's allowed, with no excitons or band tails. The band that holds no carriers is taken to shift as its edge does. The array folds host states near the conduction edge onto each other, and the dopant's self-consistent potential mixes them. The scattering potential is the root-mean-square matrix element between those that first become nearly level, about 1.74 eV from the edge and 0.87 Å⁻¹ apart, times the cell's volume. Where a second band is nearly level at the same wavevector, the mean includes the element with it too, which may be zero by symmetry. In the Born approximation the rate of scattering between them goes as its square. It isn't a mobility, and says nothing of scattering between other states. It's left out where the dopant mixes them strongly with further levels.", "known_error": "The masses missed our check against measured plasma energies: for 10 pairs of host and dopant, HSE06's median error was 32%, and the meta-GGAs' 19 to 34%. In HSE06, Mo in In₂O₃ got no mass, and counts as a miss. P in Ge was within 1%, Sn in In₂O₃ about 10% too light, C in GaAs 45% too heavy, and Nb in SrTiO₃ 65% too light. Two labs' masses for Al in ZnO themselves differ by a factor of 1.8. The rise of the absorption edge, or of the Fermi level over the valence edge, missed our check: for 10 donors in oxides and GaN, HSE06's was always above the measured one, by a median of 0.24 eV, or 82%, and the meta-GGAs' by 0.23 to 0.29 eV. It had the right order in 39 of the 41 pairs of one lab's samples that differ by over 0.05 eV. The gap's narrowing by carriers missed our check: for Si in β-Ga₂O₃ and Zn in GaAs, HSE06 gave only about 12% of that inferred from measurements, and the meta-GGAs about 5%. In our tests on F in ZnO and Al in Si, a cutoff of 620 eV with finer grids moved the meta-GGAs' change of gap, Fermi level and mass by at most 1%. For Al in 54 atoms of Si, a finer k-mesh moved HSE06's by 3%, 1% and under 1%. The array's shape matters. For 147 dopants in two shapes of cell, scaled to one concentration, r²SCAN's change of gap differed by a median of 0.012 eV (28% of it), and for one in ten by over 0.04 eV, or more than its own size. Between two shapes of cell, for 120 donors and acceptors in r²SCAN, the dopant's effect on the Fermi level differed by a median of 0.006 eV (2% of its depth), and for one in ten by over 0.04 eV (9%). Its effect on the mass differed by under 4% of the mass for nine in ten.", "HSE06, a screened hybrid": {"k_mesh": "3×3×3, through Γ", "spin": "It was run without spin.", "outcome": "Each dopant gives 1 free electron to the host's conduction band, or 3.2×10²¹ cm⁻³.", "undoped_gap_eV": 4.151, "gap_change_eV": -0.415, "conduction_edge": {"shift_eV": -0.523, "weight_kept_percent": 97, "on_the_dopant_percent": 1.7}, "valence_edge": {"shift_eV": -0.109, "weight_kept_percent": 87, "on_the_dopant_percent": 0.4}, "free_electrons": {"with_the_dopant": {"fermi_level_above_the_conduction_edge_eV": 1.969, "fermi_level_above_the_valence_edge_eV": 5.705, "absorption_edge's_rise_eV": 1.576, "optical_mass_in_electron_masses": 0.542, "unscreened_plasma_energy_eV": 2.84}, "undoped_in_a_uniform_background": {"gap_change_eV": -0.297, "fermi_level_above_the_conduction_edge_eV": 2.039, "absorption_edge's_rise_eV": 1.765, "optical_mass_in_electron_masses": 0.538, "unscreened_plasma_energy_eV": 2.85}, "undoped_with_rigid_bands": {"fermi_level_above_the_conduction_edge_eV": 1.933, "absorption_edge's_rise_eV": 1.955, "optical_mass_in_electron_masses": 0.563, "optical_mass_by_axis": {"along a": 0.589, "along b": 0.556, "normal to a and b": 0.545}, "unscreened_plasma_energy_eV": 2.79, "states_at_the_fermi_level_per_eV_cm3": 3.4e+21}}, "band_at_the_fermi_surface": {"slope_over_the_undoped_band's": 1.04, "with_only_the_seven_nearest_put_down_to_the_array": 1.03, "with_the_array's_own_slowing": 1.01, "weight_kept_percent": 94, "on_the_dopant_percent": 3.2, "mostly_in_its_shell": "p", "on_the_replaced_atom_when_undoped_percent": 3.2}, "scattering_potential_for_electrons_eV_ang3": 51.0}, "r²SCAN, a meta-GGA": {"k_mesh": "6×6×6, shifted off Γ", "spin": "It was run without spin.", "outcome": "Each dopant gives 1 free electron to the host's conduction band, or 3.2×10²¹ cm⁻³.", "undoped_gap_eV": 2.965, "gap_change_eV": -0.161, "conduction_edge": {"shift_eV": -0.267, "weight_kept_percent": 98, "on_the_dopant_percent": 1.7}, "valence_edge": {"shift_eV": -0.105, "weight_kept_percent": 87, "on_the_dopant_percent": 0.4}, "free_electrons": {"with_the_dopant": {"fermi_level_above_the_conduction_edge_eV": 1.842, "fermi_level_above_the_valence_edge_eV": 4.645, "absorption_edge's_rise_eV": 1.692, "optical_mass_in_electron_masses": 0.597, "unscreened_plasma_energy_eV": 2.71}, "undoped_in_a_uniform_background": {"gap_change_eV": -0.043, "fermi_level_above_the_conduction_edge_eV": 1.909, "absorption_edge's_rise_eV": 1.877, "optical_mass_in_electron_masses": 0.59, "unscreened_plasma_energy_eV": 2.72}, "undoped_with_rigid_bands": {"fermi_level_above_the_conduction_edge_eV": 1.895, "absorption_edge's_rise_eV": 1.907, "optical_mass_in_electron_masses": 0.592, "optical_mass_by_axis": {"along a": 0.623, "along b": 0.583, "normal to a and b": 0.573}, "unscreened_plasma_energy_eV": 2.72, "states_at_the_fermi_level_per_eV_cm3": 3.6e+21}, "rigid_bands'_change_with_spin_orbit_coupling": {"fermi_level's_depth_eV": 0.0, "optical_mass_percent": 0}}, "band_at_the_fermi_surface": {"slope_over_the_undoped_band's": 0.99, "with_only_the_seven_nearest_put_down_to_the_array": 0.99, "with_the_array's_own_slowing": 0.96, "weight_kept_percent": 94, "on_the_dopant_percent": 3.2, "mostly_in_its_shell": "p", "on_the_replaced_atom_when_undoped_percent": 3.3}, "scattering_potential_for_electrons_eV_ang3": 40.0}, "TASK, a meta-GGA made for band gaps": {"k_mesh": "6×6×6, shifted off Γ", "spin": "It was run without spin.", "outcome": "Each dopant gives 1 free electron to the host's conduction band, or 3.2×10²¹ cm⁻³.", "undoped_gap_eV": 4.06, "gap_change_eV": -0.213, "conduction_edge": {"shift_eV": -0.318, "weight_kept_percent": 98, "on_the_dopant_percent": 1.6}, "valence_edge": {"shift_eV": -0.105, "weight_kept_percent": 87, "on_the_dopant_percent": 0.3}, "free_electrons": {"with_the_dopant": {"fermi_level_above_the_conduction_edge_eV": 1.761, "fermi_level_above_the_valence_edge_eV": 5.608, "absorption_edge's_rise_eV": 1.552, "optical_mass_in_electron_masses": 0.602, "unscreened_plasma_energy_eV": 2.7}, "undoped_in_a_uniform_background": {"gap_change_eV": -0.112, "fermi_level_above_the_conduction_edge_eV": 1.837, "absorption_edge's_rise_eV": 1.73, "optical_mass_in_electron_masses": 0.592, "unscreened_plasma_energy_eV": 2.72}, "undoped_with_rigid_bands": {"fermi_level_above_the_conduction_edge_eV": 1.813, "absorption_edge's_rise_eV": 1.818, "optical_mass_in_electron_masses": 0.596, "optical_mass_by_axis": {"along a": 0.646, "along b": 0.576, "normal to a and b": 0.571}, "unscreened_plasma_energy_eV": 2.71, "states_at_the_fermi_level_per_eV_cm3": 3.6e+21}}, "band_at_the_fermi_surface": {"slope_over_the_undoped_band's": 0.99, "with_only_the_seven_nearest_put_down_to_the_array": 0.98, "with_the_array's_own_slowing": 0.96, "weight_kept_percent": 94, "on_the_dopant_percent": 3.0, "mostly_in_its_shell": "p", "on_the_replaced_atom_when_undoped_percent": 3.0}, "scattering_potential_for_electrons_eV_ang3": 43.0}, "LAK, a meta-GGA made for gaps and bonding": {"k_mesh": "6×6×6, shifted off Γ", "spin": "It was run without spin.", "outcome": "Each dopant gives 1 free electron to the host's conduction band, or 3.2×10²¹ cm⁻³.", "undoped_gap_eV": 3.246, "gap_change_eV": -0.164, "conduction_edge": {"shift_eV": -0.267, "weight_kept_percent": 97, "on_the_dopant_percent": 1.7}, "valence_edge": {"shift_eV": -0.103, "weight_kept_percent": 87, "on_the_dopant_percent": 0.4}, "free_electrons": {"with_the_dopant": {"fermi_level_above_the_conduction_edge_eV": 1.825, "fermi_level_above_the_valence_edge_eV": 4.907, "absorption_edge's_rise_eV": 1.67, "optical_mass_in_electron_masses": 0.589, "unscreened_plasma_energy_eV": 2.72}, "undoped_in_a_uniform_background": {"gap_change_eV": -0.023, "fermi_level_above_the_conduction_edge_eV": 1.889, "absorption_edge's_rise_eV": 1.876, "optical_mass_in_electron_masses": 0.584, "unscreened_plasma_energy_eV": 2.74}, "undoped_with_rigid_bands": {"fermi_level_above_the_conduction_edge_eV": 1.88, "absorption_edge's_rise_eV": 1.889, "optical_mass_in_electron_masses": 0.585, "optical_mass_by_axis": {"along a": 0.612, "along b": 0.577, "normal to a and b": 0.569}, "unscreened_plasma_energy_eV": 2.73, "states_at_the_fermi_level_per_eV_cm3": 3.6e+21}}, "band_at_the_fermi_surface": {"slope_over_the_undoped_band's": 0.99, "with_only_the_seven_nearest_put_down_to_the_array": 0.99, "with_the_array's_own_slowing": 0.96, "weight_kept_percent": 94, "on_the_dopant_percent": 3.2, "mostly_in_its_shell": "p", "on_the_replaced_atom_when_undoped_percent": 3.2}, "scattering_potential_for_electrons_eV_ang3": 44.0}, "agreement": "The methods agree on the number of free carriers. At the undoped lattice the gap narrows in HSE06, r²SCAN, TASK and LAK. Against the rigid bands', the optical mass changes by no more than 8% in HSE06, r²SCAN, TASK and LAK."}, "run_times": ["PBEsol relaxation of a doped cell in VASP, 13 runs (60 atoms): 181 to 527 s each on 8 vCPUs (AMD EPYC, Intel Xeon).", "r²SCAN relaxation of a doped cell in VASP, 5 runs (60 atoms): 643 to 3,092 s each on 32 vCPUs (AMD EPYC, Intel Xeon).", "r²SCAN relaxation of a doped cell in VASP, 2 runs (30 atoms): 626 to 1,530 s each on 16 vCPUs (AMD EPYC, Intel Xeon).", "r²SCAN bands of the doped cell in VASP (30 atoms): 791 s on 16 vCPUs (AMD EPYC).", "r²SCAN stress of the doped cell in VASP (30 atoms): 1,297 s on 16 vCPUs (AMD EPYC).", "r²SCAN stress of the undoped cell in VASP (30 atoms): 1,010 s on 16 vCPUs (AMD EPYC).", "r²SCAN bands of the undoped cell in VASP (30 atoms): 907 s on 16 vCPUs (AMD EPYC).", "r²SCAN bands of the undoped cell with carriers in a uniform background in VASP (30 atoms): 918 s on 16 vCPUs (AMD EPYC).", "TASK bands of the doped cell in VASP (30 atoms): 1,023 s on 16 vCPUs (AMD EPYC).", "TASK bands of the undoped cell in VASP (30 atoms): 1,101 s on 16 vCPUs (AMD EPYC).", "TASK bands of the undoped cell with carriers in a uniform background in VASP (30 atoms): 1,721 s on 16 vCPUs (AMD EPYC).", "LAK bands of the doped cell in VASP (30 atoms): 754 s on 16 vCPUs (AMD EPYC).", "LAK bands of the undoped cell in VASP (30 atoms): 1,104 s on 16 vCPUs (AMD EPYC).", "LAK bands of the undoped cell with carriers in a uniform background in VASP (30 atoms): 775 s on 16 vCPUs (AMD EPYC).", "HSE06 bands of the doped cell in VASP (30 atoms): 2,714 s on 32 vCPUs (AMD EPYC).", "HSE06 bands of the undoped cell in VASP (30 atoms): 2,550 s on 32 vCPUs (AMD EPYC).", "HSE06 bands of the undoped cell with carriers in a uniform background in VASP (30 atoms): 2,857 s on 32 vCPUs (AMD EPYC)."]}